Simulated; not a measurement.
{"formula": "LaY2Ru2", "space_group": "P4/mbm", "property": "electric field gradients and quadrupole couplings", "method": {"name": "r²SCAN", "program": "dft", "known_error": "In our tests on 74 crystals, 83 quadrupole couplings of various elements lay typically 10% from the measured ones, and within 25% four times in five, though small ones can be far off."}, "notes": ["The gradients are for atoms at rest. Vzz is the tensor's principal value of largest size. A coupling is the size of eQVzz/h, for the isotope's tabulated quadrupole moment Q (Stone, IAEA, INDC(NDS)-0833, 2021)."], "caution": "Some of these results are doubtful; see the notes after them.", "values": {"sites": {"La": {"Vzz_1e21_V_per_m2": 12.8, "asymmetry": 0.0, "Vzz_axis": "along c", "isotope": "139La", "quadrupole_coupling_size_MHz": 63.8, "highest_NQR_line_MHz": 13.7}, "Y": {"Vzz_1e21_V_per_m2": 2.49, "asymmetry": 0.14}, "Ru": {"Vzz_1e21_V_per_m2": -5.02, "asymmetry": 0.47, "isotope": "101Ru", "quadrupole_coupling_size_MHz": 55.8, "highest_NQR_line_MHz": 16.1}}}, "structure": {"cell": {"a": 8.063, "c": 3.534}, "sites": [["La", "2a", 0, 0, 0], ["Y", "4h", 0.1422, 0.6422, 0.5], ["Ru", "4g", 0.3424, 0.8424, 0]], "relaxed_in": "r²SCAN", "starting_structure": "a calculated one from the Open Quantum Materials Database"}, "ground_state": {"method": "r²SCAN", "program": "dft", "energy_above_hull_meV_per_atom": 116, "magnetic_order": "none"}, "notes_on_the_results": {"notes": ["At Y and Ru, a coarser mesh of k-points may change the gradient by up to a quarter, or by 0.04 × 10²¹ V/m² where it is small."]}, "run_times": {"this_property": ["r²SCAN single point with electric field gradients (10 atoms, 1,600 k-points): 15 s on 16 vCPUs (AMD EPYC).", "r²SCAN single point with electric field gradients (10 atoms, 792 k-points): 18 s on 4 vCPUs (AMD EPYC).", "Together these used 5.2 vCPU-minutes."]}}